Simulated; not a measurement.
{"formula": "KCa4(BO3)3", "space_group": "Ama2", "property": "point defect", "of": {"defect": "Ca vacancy", "site": ["Ca", "4b", 0.25, 0.3468, 0.2413]}, "method": {"name": "r²SCAN supercell at one k-point, searched from several starting structures in PBEsol, corrected for its size, and set against HSE06's band edges", "program": "VASP 6.6.1, with our DFT code for the band edges and the permittivity, and pydefect 0.10.1 for the correction"}, "notes": ["Only the nearest neighbours are listed, so longer bonds may be left out.", "The remaining notes are on the crystal's structure and ground state.", "The gap in r²SCAN is typically 20 to 30% too narrow, by our tests."], "caution": "Some of these results are doubtful; see the notes after them.", "structure": {"cell": {"a": 10.602, "b": 11.477, "c": 6.508}, "sites": [["K", "4b", 0.25, 0.0812, 0.0005], ["Ca", "4a", 0, 0, 0.469], ["Ca", "4b", 0.25, 0.3468, 0.2413], ["Ca", "8c", 0.0288, 0.2866, 0.6102], ["B", "4a", 0, 0, 0.8963], ["B", "4b", 0.25, 0.1211, 0.4438], ["B", "4b", 0.25, 0.3267, 0.8184], ["O", "4a", 0, 0, 0.1063], ["O", "4b", 0.25, 0.0342, 0.586], ["O", "4b", 0.25, 0.3523, 0.6134], ["O", "8c", 0.0264, 0.3983, 0.2909], ["O", "8c", 0.1376, 0.1657, 0.3636], ["O", "8c", 0.1379, 0.3087, 0.924]], "relaxed_in": "r²SCAN", "starting_structure": "a measured one from the Crystallography Open Database"}, "values": {"stable_charges": null, "transition_levels": null, "formation_energy_with_fermi_level_at_valence_band_top_eV": null, "formation_energy_with_fermi_level_in_mid_gap_eV": null}, "ground_state": {"method": "r²SCAN", "program": "our DFT code", "energy_above_hull_meV_per_atom": 0, "magnetic_order": "none"}, "notes_on_the_results": {"notes": ["Charges from +2 to −2 were calculated, in a supercell of 102 atoms whose images lie 10.6 Å apart. There, at one mean-value k-point, away from Γ, VASP relaxed 39 defect structures with PBEsol, and then, with r²SCAN, the best at each charge that the defect held. A relaxation stops, often at its first step in the second functional, once it is predicted to gain under 4 meV more in the first or 8 meV in the second, and that gain is counted. One that runs out of steps may have up to 50 meV left. The size correction (after Kumagai and Oba) uses a static permittivity of 9 to 25 by axis. Of three sites it is on the one that is lowest at a charge of −2, by 0.19 and 0.62 eV in PBEsol. Its other charges were started only there, and on another site its levels may differ.", "The band edges are HSE06's, by our DFT code, 6.5 eV apart. Aligned by the mean electrostatic potential, HSE06's valence-band top lies 0.81 eV below r²SCAN's, and its conduction-band bottom 0.26 eV above r²SCAN's, whose gap is 5.42 eV with the supercell's settings. Unless it is said below, a deep level stays put while those edges move, so its depth changes by that edge's shift.", "The defect's levels aren't settled, since at a charge of 0 a run didn't finish or didn't settle.", "The study goes on without counting those runs of the defect, so none of the numbers below is settled. As the Fermi level rises through the gap, the defect's charge goes from 0 to −1, then −2. (0/−1) isn't settled: it comes out 0.01 eV above the valence-band top and 6.48 eV below the conduction-band bottom, but would move towards the trapped hole's level by as much as that one is too deep. The crossing (0/−2) doesn't depend on that, and lies 1.01 eV above the valence-band top. (−1/−2) lies 2.01 eV above the valence-band top and 4.48 eV below the conduction-band bottom: its hole traps itself on a single O (one with 1 B, 3 Ca and 1 K neighbours). That comes from the closed shell's own orbital, counted from the band edge, which avoids the self-interaction that spreads such a carrier. This level moves with that edge, so HSE06's shift is no part of its depth.", "At a charge of −2, its 8 nearest O (at first 2.38 to 2.53 Å away) move by 0.1 to 0.3 Å outwards, and its nearest B (at first 2.76 Å away) moves by under 0.05 Å on average. At a charge of 0, one O atom nearby moves 1.6 Å, and then has 1 B at 1.45 Å and 1 O at 1.49 Å. At a charge of −1 the defect has the trapped hole. 63% of its orbital is on one O, with 31% in all on two more O nearby. The first O's bond to B, of 1.38 Å, hardly changes, its 3 bonds to Ca, of 2.31 to 2.85 Å, lengthen by between 0.18 and 0.27 Å, and its bond to K, of 2.64 Å, shortens by 0.03 Å. The O moves 0.19 Å relative to those neighbours.", "Formation energy, not settled: −0.65 eV with the Fermi level in mid-gap (3.82 eV at the valence-band top and −7.14 eV at the conduction-band bottom), under the conditions of growth that favour the defect most, with a chemical potential, counted from the element at 0 K, of −5.90 eV for Ca, in equilibrium with O₂ gas at 1000 K and 1 bar, solid Ca₃(BO₃)₂ from the Materials Project and solid K₂B₄O₇ from the Materials Project. Under the conditions that favour it least, it costs 4.42 eV more. Where the energy is below zero, the defect would form until it had moved the Fermi level.", "At a charge of −1 the defect can capture an electron from the conduction-band bottom, which frees 4.48 eV. Its luminescence isn't settled, since its levels aren't, so these numbers are only for information. The atoms then move, by 2.7 amu^½ Å in mass-weighted distance, and give 1.28 eV to phonons, so the emission peaks at 3.19 eV. Of that relaxation, 0.52 eV is the correction for the cell's size, mostly for the ions' polarisation beyond it. The motion and its forces are only those within the cell. By the forces that set off that motion, the phonons' mean energy is 79 meV, and so the Huang–Rhys factor is 16. That makes the band 0.75 eV wide at half its height in the cold, and 0.78 eV at 300 K. The two states' parabolas cross 2.0 eV up, which is the classical barrier to capture without light. Any error in HSE06's gap passes into these energies.", "At a charge of +2 and 0 at least one starting structure didn't settle, or rearranged the whole cell, and is left out. At a charge of 0 or above, the vacancy's holes can bond the anions around it in many ways. So further starting structures brought those anions together, or moved one towards the empty site. The most promising new structures, if any, were also relaxed in r²SCAN, and count where it finds them clearly lower. A still lower one isn't ruled out.", "These further numbers aren't settled. A state at a charge of +1 isn't counted, since this method can't put a further, loosely held hole on the same footing as the trapped first one. If it is counted, then by r²SCAN's own states, at +2, +1, 0, −1 and −2, without the trapped one, (+1/0) lies 0.17 eV above the valence-band top. A carrier in a wide orbital is counted from its band edge there, and moves with it from r²SCAN to HSE06. The energy of so spread a hole depends on the cell. At its one k-point, the perfect crystal's highest filled level lies 0.07 eV below the valence-band top."], "on_the_method": {"known_error": "This sort of defect wasn't checked systematically, but donors' levels deeper than 0.1 eV were 0.4 eV from measured ones on average, and anion vacancies' 0.6 eV; formation energies were 0.5 eV off for Schottky and Frenkel pairs, nearly all in halides, and a like calculation of neutral oxygen vacancies was 0.8 eV off."}}, "run_times": {"this_property": ["Our DFT code, r²SCAN single point (34 atoms, 24 k-points): 20 s on 4 vCPUs (AMD EPYC).", "Our DFT code, HSE06 single point with band energies (34 atoms, 18 k-points, bands at 3 k-points): 2.5 min on 16 vCPUs (AMD EPYC).", "Our DFT code, r²SCAN single point with band energies (34 atoms, 75 k-points, bands at 4 k-points): 12 s on 16 vCPUs (AMD EPYC).", "Our DFT code, r²SCAN DFPT Γ-point phonons, permittivity and Born charges with their ground state (34 atoms, 24 k-points, further k-points of its own for the field's response): 1.7 min on 16 vCPUs (AMD EPYC).", "pydefect, finite-size charge corrections, 26 runs: 2 to 8 s each on 4 vCPUs, summing to 76 s.", "Its runs, timed or not, include those on the perfect crystal, and any on an element, but not those behind its hull of competing phases."]}}